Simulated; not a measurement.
{"formula": "TiFeCoSi", "space_group": "F-43m", "property": "magnetic ground state among collinear orders", "method": {"name": "r²SCAN", "program": "dft", "known_error": "On metals of V to Ni other than oxides and halides in our tests, it told rightly whether a magnet has a net moment or is an antiferromagnet in 82 of 96, made strong magnets' net moments 14% too large on average, and gave moments to 13 of 22 that have no magnetic order. Its competing phases and elements may have used any of our builds. Put on one zero, their energies agreed within 0.13 meV per atom in nine of ten, but about one magnetic run in fifty ended in another state."}, "notes": ["The moments are spins alone, and a site's is that within a sphere whose radius is about 0.4 of its atom's shortest bond.", "r²SCAN puts the magnetic metals Cr, Fe and Co too low in energy beside many of their compounds, so one that has been made can seem unstable, most of all where that element is among its competing phases.", "Plain r²SCAN's moments in the antiferromagnetic metals that we tested were about right where the measured ones are large, but 1 to 2 μB too high where those are about 2 μB or less. Plain r²SCAN also gives moments, small or large, to many metals that have no magnetic order."], "caution": "Some of these results are doubtful; see the notes after them.", "structure": {"cell": {"a": 5.703}, "sites": [["Ti", "4a", 0, 0, 0], ["Fe", "4c", 0.25, 0.25, 0.25], ["Co", "4d", 0.75, 0.75, 0.75], ["Si", "4b", 0.5, 0.5, 0.5]], "relaxed_in": "r²SCAN", "starting_structure": "a calculated one from the Materials Project"}, "values": {"magnetic_order": "antiferromagnetic", "kind_of_order_is_decided_in_this_method": true, "net_moment_μB_per_formula_unit": 0.0, "site_moments_μB": {"Fe": [1.18, -1.18], "Co": [1.0, -1.0]}, "list_of_orders": [{"order": "the ground state's order (spins opposed in 1/3 of the Co–Fe pairs at 2.84 Å)", "energy_meV_per_magnetic_atom": -18.1}, {"order": "parallel spins (0.7 μB on Fe and 0.7 μB on Co)", "energy_meV_per_magnetic_atom": 0}, {"order": "spins opposed in 1/4 of the Co–Fe pairs at 2.84 Å (0.3 to 1.2 μB on Fe)", "energy_meV_per_magnetic_atom": 7.3}, {"order": "spins opposed in half of the Co–Fe pairs at 2.84 Å", "energy_meV_per_magnetic_atom": 59}]}, "measured": ["Measured: saturation moment per atom 0.3108 μB (magnetometry)."], "ground_state": {"method": "r²SCAN", "program": "dft", "energy_above_hull_meV_per_atom": 37}, "notes_on_the_results": {"notes": ["By their coarse meshes of k-points, the list's energies can be several meV off.", "Spins are opposed in 1/3 of the Co–Fe pairs at 2.85 Å and in 2/3 of the Co–Co pairs at 4.03 Å. The spins form alternating (100) layers, 2.9 Å apart.", "This is the lowest state found from 14 collinear starts. The list's distances and energies, per Fe or Co atom, are from rougher runs with fewer k-points, on the structure relaxed from parallel spins. With the two compared states relaxed and with the full k-points, this state lies 32 meV per Fe or Co atom below parallel spins. The list leaves out further states, from +74 up.", "In its magnetic order, a distortion strains the crystal by up to 2.4%, which is averaged out in the structure that is given."]}}